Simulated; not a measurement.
{"formula": "TiCrGaC", "space_group": "P-6m2", "property": "Bader charges", "method": {"name": "r²SCAN, with Bader's analysis of the density", "program": "our DFT code", "known_error": "In our tests on over 100 crystals, our DFT code's and VASP's mean charges of an element differed by 0.01 e in the median, and by about 0.3 e at most, in perchlorates, where our DFT code's match a calculation with all the electrons."}, "notes": ["Sites are numbered by element in the order of the structure's list, and are given only where an element's atoms differ by 0.05 e or more.", "A Bader charge is not an oxidation state: in a salt it's usually smaller, and in an alloy it also counts how the atoms share the space.", "Our own script averages the atoms' charges, and gives any maximum of the density on a bond between two like atoms of a non-metal or metalloid to those atoms.", "Electrons between the atoms, as in an electride, count as an atom's unless the density has a maximum there.", "The remaining notes are on the crystal's structure and ground state.", "r²SCAN puts the magnetic metals Cr, Fe and Co too low in energy beside many of their compounds, so one that has been made can seem unstable, most of all where that element is among its competing phases.", "r²SCAN can give a metal moments that are too large, or that the real one lacks, and can choose the wrong order."], "caution": "The crystal's structure or ground state is in some doubt; see the notes after the results.", "structure": {"cell": {"a": 3.008, "c": 12.914}, "sites": [["Ti", "2g", 0, 0, 0.3303], ["Cr", "2h", "1/3", "2/3", 0.1617], ["Ga", "1a", 0, 0, 0], ["Ga", "1d", "1/3", "2/3", 0.5], ["C", "2i", "2/3", "1/3", 0.2378]], "relaxed_in": "r²SCAN", "starting_structure": "a calculated one from the Open Quantum Materials Database"}, "values": {"mean_charges_e": {"Ti": 1.49, "Cr": 1.02, "Ga": -0.7, "C": -1.8}, "charges_of_unlike_sites_e": {"Ga1": -0.44, "Ga2": -0.96}, "mean_basin_volumes_Å3": {"Ti": 9.6, "Cr": 10.0, "Ga": 19.7, "C": 11.4}}, "ground_state": {"method": "r²SCAN", "program": "our DFT code", "energy_above_hull_meV_per_atom": 73, "magnetic_order": "ferromagnetic", "kind_of_order_is_decided_in_this_method": false}, "notes_on_the_results": {"notes": ["The remaining notes are on the crystal's structure and ground state.", "The magnetic order is undecided, since the lowest states are too close to rank with confidence."]}, "run_times": {"this_property": ["Our DFT code, r²SCAN single point with Bader charges (8 atoms, 1,024 k-points, spin-polarised): 1.7 min on 4 vCPUs (Intel Xeon)."]}}